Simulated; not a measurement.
{"formula": "Li5BrCl4", "space_group": "C2/m", "property": "effective masses", "method": {"name": "r²SCAN without spin–orbit coupling or phonons, as the bare bands' conductivity masses, averaged over each edge's carriers at 300 K", "program": "The DFT code and BoltzTraP2 26.3.1", "known_error": "In our tests against HSE06 with spin–orbit coupling, r²SCAN's mean masses were 8% off for the electrons of 12 semiconductors and 13% off for the holes of nine, which were mostly too light."}, "notes": ["A carrier's mass is the harmonic mean over directions.", "The distance to the next band is the least at one k-point, among the states within 0.1 eV of the edge.", "Coordinates of k are in the reciprocal axes of the conventional cell.", "The remaining notes are on the crystal's structure and ground state.", "The gap of a halide in r²SCAN is typically 25 to 35% too narrow, by our tests."], "values": {"electron_mass_mₑ": 0.46, "electron_density_of_states_mass_mₑ": 0.45, "effective_density_of_conduction_states_at_300_K_per_cm3": 7.6e+18, "conduction_bottom_at": "Γ", "distance_to_the_next_conduction_band_eV": 1.04, "hole_mass_mₑ": 1.2, "hole_masses_by_direction_mₑ": {"along b": 0.44, "at 4° from a": 9.3, "at 4° from the normal to the ab plane": 22}, "hole_density_of_states_mass_mₑ": 3.0, "effective_density_of_valence_states_at_300_K_per_cm3": 1.3e+20, "valence_top_at": "zone-boundary point k = (1, 0, −0.5)", "distance_to_the_next_valence_band_eV": 0.37}, "structure": {"cell": {"a": 12.173, "b": 3.671, "c": 8.998, "beta": 119.49}, "sites": [["Li", "2a", 0, 0, 0], ["Li", "4i", 0.2046, 0, 0.8088], ["Li", "4i", 0.3956, 0, 0.6082], ["Br", "2c", 0, 0, 0.5], ["Cl", "4i", 0.1978, 0, 0.2966], ["Cl", "4i", 0.3987, 0, 0.0955]], "relaxed_in": "r²SCAN", "starting_structure": "a calculated one from the Alexandria database"}, "ground_state": {"method": "r²SCAN", "program": "dft", "energy_above_hull_meV_per_atom": 8, "magnetic_order": "none"}, "run_times": {"this_property": ["r²SCAN single point with band energies (10 atoms, 54 k-points, bands at 88 k-points): 11 s on 4 vCPUs (Intel Xeon).", "r²SCAN single point with band energies, 4 runs (10 atoms, 54 k-points): from 7 s (bands at 289 k-points) to 11 s (bands at 320 k-points) on 16 vCPUs (Intel Xeon), summing to 34 s.", "BoltzTraP2, band interpolation and Boltzmann transport (10 atoms, 3 bands, 593 irreducible k-points): 4 s on 4 vCPUs (AMD EPYC).", "Together these used 10 vCPU-minutes."]}}